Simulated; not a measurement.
{"material": "amorphous Sc₂Ti₂O₇ on monolayer MoS₂", "family": "amorphous insulators on monolayer channels", "design": {"channel": "MoS2", "host": "Ti", "guest": "Sc", "share": 0.5, "nitrogen": 0}, "what": "one periodic stack of amorphous Sc₂Ti₂O₇ and monolayer MoS₂, with two interfaces", "formula": "Mo12Sc22Ti22H8O81S24", "method": "A stack is periodic, with one perfect trigonal prismatic sheet of 12 formula units between the two faces of a film of the insulator. The film was melted and quenched alone by the learned potential PET-MAD, with every mass set to 25 u, and four hydrogens on each face, which extra anions balance (two H₂O in an oxide). Restraints kept it within 21 Å, the anions apart, and each hydrogen on an anion near its face. That potential, with D3's dispersion, laid the sheet on the film and set the stack's height. Then r²SCAN+rVV10 relaxed its atoms for up to about eight steps at Γ, and r²SCAN at one other k-point lined up the sheet and the film's middle by the potentials at their atoms. The insulator's edges are medians over 6 cells of the glass alone, which PET-MAD quenched and r²SCAN relaxed. They are from PBE0 with 1/ε∞ of exact exchange, in one snapshot of PET-MAD's zero-point and 300 K vibrations. The sheet is cut from the 2H crystal, as r²SCAN+rVV10 relaxes that. Its edges are the free sheet's in HSE06, each moved as spin–orbit coupling moves r²SCAN's. The code is our DFT code, but for the crystal, the spin–orbit shifts and the glass's ε∞, which are VASP's.", "check_against_measurements": {"summary": "This method failed its check, against 20 barriers for holes by photoemission on MoS₂ and WS₂ of one or more layers. A change of insulator was 1.31 eV off (root mean square), where 0.5 was allowed and predicting no change gives 1.28. The values were 1.0 eV off, and the worst, one each of TiO₂ and ZnO, 2.5 eV. Three changes of channel on silica were 0.95 eV off, against 0.57. Six conduction edges by internal photoemission were from 0.4 eV too low to 1.4 eV too high. These figures are from before hydrogen was tethered to the anions in the melt. The channel's gap, which the barrier for electrons subtracts, is unchecked, as are the density, the permittivity and the bonds.", "properties": {}}, "caveats": ["The barriers rest on the dipoles of the film's faces, which the potential and the assumed amount of hydrogen set, and the standard errors leave that out. The potential feels no long-range field, and nothing keeps a film unpolarised. So a stack's barriers are for the film's middle, between faces whose own can differ by 2 eV. An insulator that is grown on a sheet may meet it quite differently, and its screening of the sheet's gap isn't included.", "A stack has a gap if r²SCAN gives it over 0.3 eV at its one k-point. The others are averaged in, and the mean is unsound if they are the majority.", "By our own rule, a cell is partly crystallised if its cations' strongest Bragg peak is over half a perfect crystal's. Glassy ones have 0.15 to 0.4 of it, and some lie between.", "The hybrid's gaps of these glasses can miss those of real films by about 2 eV either way. Silica's is 9.9 eV against a measured 8.9 (Afanas'ev and Stesmans, 2000).", "The quick quench leaves defects in some films, such as molecules of water, or silicon with under four anions."], "against_photoemission": "This very pair wasn't compared. In the check's TiO₂ on monolayer MoS₂, the barrier for holes is within 0.1 eV of one group's measured value. In the check's TiO₂ on multilayer MoS₂, the barrier for holes is 2.49 eV above one group's measured value. Those two groups' measurements conflict by about 2.5 eV, once the calculated change with thickness is allowed for. This design may miss by another amount.", "this_stack": {"electron_barrier_ev": 1.134, "hole_barrier_ev": 1.859, "r2scan_gap_at_one_k_point_ev": 2.13}, "mean_of_all_stacks": {"electron_barrier_ev": 1.314, "hole_barrier_ev": 1.682, "percent_with_a_gap": 100.0}, "partly_crystallised": false, "strongest_bragg_peak_of_the_cations": 0.458, "closest_pair_across_without_hydrogen": {"atoms": "S–O", "angstrom": 3.05}, "hydrogens_on_no_anion": 0, "oxygens_with_two_or_more_hydrogens": 0, "quench_ps": 14.4, "structure_from_learned_potential": {"lattice_angstrom": [[11.0, 0.0, 0.0], [-5.5, 9.526, 0.0], [0.0, 0.0, 24.265]], "sites_fractional": [["Mo", 0.1864, 0.688, 0.0494], ["S", 0.8541, 0.3557, 0.985], ["S", 0.8533, 0.3549, 0.1132], ["Mo", 0.3539, 0.0212, 0.0493], ["S", 0.0202, 0.6882, 0.9854], ["S", 0.0199, 0.6884, 0.1135], ["Mo", 0.1875, 0.1887, 0.0497], ["S", 0.8537, 0.8546, 0.9852], ["S", 0.8537, 0.8556, 0.1133], ["Mo", 0.3537, 0.5223, 0.0502], ["S", 0.0205, 0.189, 0.9855], ["S", 0.0197, 0.1885, 0.1133], ["Mo", 0.5209, 0.8556, 0.0492], ["S", 0.1873, 0.5218, 0.9855], ["S", 0.1854, 0.5217, 0.1136], ["Mo", 0.5216, 0.3554, 0.0501], ["S", 0.1872, 0.0213, 0.9855], ["S", 0.1868, 0.0213, 0.1135], ["Mo", 0.688, 0.6883, 0.0493], ["S", 0.357, 0.3582, 0.9871], ["S", 0.354, 0.355, 0.1141], ["Mo", 0.8537, 0.0214, 0.049], ["S", 0.5204, 0.688, 0.9855], ["S", 0.5224, 0.6898, 0.113], ["Mo", 0.6878, 0.1888, 0.0489], ["S", 0.3533, 0.8543, 0.9852], ["S", 0.3536, 0.8547, 0.1134], ["Mo", 0.8536, 0.5215, 0.0494], ["S", 0.5202, 0.189, 0.9853], ["S", 0.5212, 0.188, 0.1133], ["Mo", 0.0197, 0.8545, 0.0493], ["S", 0.6869, 0.5212, 0.9854], ["S", 0.6879, 0.5225, 0.1138], ["Mo", 0.0199, 0.3554, 0.0493], ["S", 0.6873, 0.0219, 0.9848], ["S", 0.6882, 0.0232, 0.1129], ["O", 0.3016, 0.2774, 0.681], ["Sc", 0.2527, 0.0136, 0.4533], ["Sc", 0.7285, 0.3964, 0.663], ["Ti", 0.1729, 0.978, 0.5912], ["O", 0.3473, 0.7094, 0.3034], ["Ti", 0.1025, 0.6271, 0.4467], ["O", 0.0743, 0.7313, 0.7205], ["O", 0.1133, 0.1372, 0.3189], ["O", 0.2558, 0.3051, 0.5225], ["O", 0.2876, 0.9269, 0.5245], ["Ti", 0.6949, 0.8229, 0.3546], ["O", 0.3076, 0.7493, 0.7724], ["O", 0.0008, 0.2882, 0.5191], ["O", 0.2682, 0.6601, 0.6589], ["O", 0.3543, 0.5628, 0.8551], ["O", 0.5572, 0.8588, 0.2232], ["O", 0.4659, 0.5384, 0.5122], ["O", 0.9645, 0.4698, 0.6214], ["Ti", 0.6628, 0.3493, 0.781], ["O", 0.9241, 0.4918, 0.4253], ["O", 0.3676, 0.6859, 0.5499], ["O", 0.7371, 0.7521, 0.4168], ["Ti", 0.5588, 0.6664, 0.4565], ["O", 0.7176, 0.5307, 0.344], ["Ti", 0.2902, 0.2278, 0.353], ["O", 0.9569, 0.1937, 0.413], ["Sc", 0.856, 0.2943, 0.4596], ["O", 0.4998, 0.0377, 0.3003], ["O", 0.4726, 0.2965, 0.3339], ["Sc", 0.8355, 0.6193, 0.411], ["O", 0.7746, 0.0478, 0.6054], ["Ti", 0.3002, 0.8031, 0.568], ["Sc", 0.5993, 0.0248, 0.6584], ["O", 0.3458, 0.1329, 0.5995], ["O", 0.5927, 0.6725, 0.3046], ["O", 0.8201, 0.8379, 0.6909], ["Sc", 0.4356, 0.9642, 0.7959], ["O", 0.6463, 0.7643, 0.5734], ["O", 0.7825, 0.113, 0.8228], ["O", 0.5235, 0.3602, 0.553], ["O", 0.5789, 0.4552, 0.8074], ["Ti", 0.2405, 0.3784, 0.8256], ["O", 0.2117, 0.8435, 0.6268], ["O", 0.5679, 0.3356, 0.7141], ["O", 0.6179, 0.9283, 0.3711], ["O", 0.058, 0.4599, 0.7297], ["Sc", 0.9304, 0.7455, 0.6649], ["O", 0.2452, 0.4514, 0.609], ["O", 0.7465, 0.3421, 0.2934], ["Sc", 0.9209, 0.577, 0.5509], ["O", 0.5409, 0.1858, 0.8107], ["O", 0.9629, 0.7583, 0.3523], ["Sc", 0.8628, 0.2623, 0.5824], ["O", 0.2649, 0.2188, 0.4286], ["Sc", 0.642, 0.5749, 0.5674], ["O", 0.2369, 0.0034, 0.3608], ["O", 0.7962, 0.3286, 0.732], ["Sc", 0.222, 0.4833, 0.5249], ["O", 0.3681, 0.5322, 0.2182], ["O", 0.7824, 0.6301, 0.5025], ["O", 0.3078, 0.2753, 0.7828], ["O", 0.4261, 0.9676, 0.7069], ["O", 0.0317, 0.9766, 0.4294], ["Ti", 0.1035, 0.4544, 0.6573], ["O", 0.3124, 0.4973, 0.7559], ["Ti", 0.261, 0.7948, 0.7013], ["O", 0.0381, 0.7537, 0.4606], ["O", 0.4611, 0.6448, 0.3978], ["Ti", 0.0349, 0.9375, 0.3576], ["Ti", 0.1953, 0.131, 0.7271], ["O", 0.2447, 0.0233, 0.7664], ["O", 0.5518, 0.8147, 0.6753], ["O", 0.2014, 0.7031, 0.384], ["Sc", 0.3487, 0.3296, 0.6039], ["Sc", 0.9177, 0.2311, 0.7627], ["Sc", 0.3445, 0.8899, 0.3453], ["O", 0.9848, 0.797, 0.5788], ["O", 0.8208, 0.5709, 0.7155], ["O", 0.5736, 0.6632, 0.7588], ["Sc", 0.4399, 0.6541, 0.6211], ["O", 0.864, 0.9836, 0.5112], ["Ti", 0.9674, 0.1771, 0.3394], ["Ti", 0.6739, 0.8407, 0.7276], ["O", 0.8699, 0.9527, 0.3351], ["Ti", 0.4241, 0.3403, 0.4838], ["O", 0.8156, 0.3766, 0.5268], ["Ti", 0.4641, 0.6924, 0.2583], ["O", 0.6788, 0.1003, 0.5038], ["O", 0.4091, 0.9547, 0.4241], ["O", 0.9954, 0.2613, 0.6482], ["O", 0.7871, 0.5665, 0.6135], ["O", 0.5816, 0.8444, 0.4761], ["O", 0.0692, 0.3836, 0.3241], ["Ti", 0.4124, 0.6629, 0.793], ["Ti", 0.5874, 0.0032, 0.4368], ["Sc", 0.9364, 0.8441, 0.502], ["O", 0.2384, 0.2373, 0.8793], ["O", 0.8173, 0.1475, 0.3012], ["Sc", 0.3336, 0.1344, 0.8382], ["Ti", 0.6973, 0.9346, 0.5423], ["Sc", 0.461, 0.4406, 0.7287], ["O", 0.0283, 0.1275, 0.739], ["O", 0.3405, 0.9715, 0.8606], ["O", 0.5766, 0.8806, 0.7981], ["Ti", 0.5409, 0.4843, 0.3513], ["O", 0.1265, 0.0297, 0.5234], ["O", 0.1845, 0.5031, 0.4444], ["Sc", 0.0647, 0.1602, 0.4803], ["Sc", 0.2553, 0.5467, 0.3658], ["O", 0.1242, 0.6237, 0.5282], ["Sc", 0.5103, 0.1473, 0.5542], ["O", 0.0654, 0.326, 0.8233], ["O", 0.4886, 0.9455, 0.587], ["O", 0.5065, 0.5169, 0.6392], ["O", 0.6639, 0.2169, 0.6185], ["O", 0.6913, 0.1865, 0.4018], ["O", 0.3253, 0.4084, 0.3426], ["O", 0.0884, 0.0067, 0.6547], ["Ti", 0.9468, 0.5402, 0.7532], ["Sc", 0.9228, 0.0531, 0.6644], ["O", 0.5461, 0.4688, 0.4282], ["O", 0.4418, 0.1808, 0.4797], ["Ti", 0.6707, 0.1721, 0.3237], ["O", 0.8486, 0.4831, 0.815], ["O", 0.761, 0.0439, 0.7156], ["H", 0.5534, 0.9386, 0.2386], ["H", 0.0006, 0.4063, 0.31], ["H", 0.2852, 0.4492, 0.2307], ["H", 0.7351, 0.4205, 0.3072], ["H", 0.812, 0.1409, 0.8602], ["H", 0.6407, 0.5508, 0.8184], ["H", 0.6653, 0.9704, 0.8145], ["H", 0.1873, 0.2177, 0.9135]]}, "structure_after_r2scan": {"lattice_angstrom": [[11.0, 0.0, 0.0], [-5.5, 9.526, 0.0], [0.0, 0.0, 24.265]], "sites_fractional": [["Mo", 0.2095, 0.6979, 0.0424], ["S", 0.8763, 0.3647, 0.9777], ["S", 0.8758, 0.3643, 0.1067], ["Mo", 0.3767, 0.0304, 0.0425], ["S", 0.0428, 0.6976, 0.9779], ["S", 0.0425, 0.6975, 0.1067], ["Mo", 0.2103, 0.1979, 0.0427], ["S", 0.876, 0.8641, 0.978], ["S", 0.8758, 0.864, 0.1068], ["Mo", 0.3761, 0.5314, 0.0428], ["S", 0.042, 0.1975, 0.9788], ["S", 0.0427, 0.1978, 0.1067], ["Mo", 0.5428, 0.8643, 0.0423], ["S", 0.2095, 0.5313, 0.9781], ["S", 0.2085, 0.531, 0.1067], ["Mo", 0.5431, 0.3645, 0.0427], ["S", 0.2102, 0.0302, 0.9785], ["S", 0.2099, 0.0306, 0.1068], ["Mo", 0.7094, 0.6976, 0.0423], ["S", 0.3775, 0.366, 0.9788], ["S", 0.3764, 0.3645, 0.1071], ["Mo", 0.8755, 0.0303, 0.0425], ["S", 0.5423, 0.6973, 0.9779], ["S", 0.5435, 0.6984, 0.1066], ["Mo", 0.7097, 0.1978, 0.0422], ["S", 0.3762, 0.8638, 0.978], ["S", 0.3765, 0.864, 0.107], ["Mo", 0.8761, 0.5309, 0.0422], ["S", 0.5425, 0.1977, 0.9779], ["S", 0.5434, 0.1974, 0.1068], ["Mo", 0.0426, 0.8639, 0.0425], ["S", 0.7092, 0.5307, 0.9779], ["S", 0.7098, 0.5312, 0.1068], ["Mo", 0.0425, 0.3649, 0.0423], ["S", 0.7094, 0.0308, 0.9777], ["S", 0.7094, 0.0312, 0.1067], ["O", 0.2893, 0.2752, 0.6803], ["Sc", 0.2438, 0.0083, 0.456], ["Sc", 0.7265, 0.3989, 0.6657], ["Ti", 0.1696, 0.9784, 0.5935], ["O", 0.3392, 0.7072, 0.3038], ["Ti", 0.0958, 0.6257, 0.4487], ["O", 0.0757, 0.7249, 0.7258], ["O", 0.1068, 0.1381, 0.3215], ["O", 0.2484, 0.3063, 0.5235], ["O", 0.2744, 0.921, 0.5279], ["Ti", 0.6896, 0.8232, 0.3549], ["O", 0.3246, 0.7486, 0.7758], ["O", 0.9927, 0.2857, 0.521], ["O", 0.2646, 0.6607, 0.6658], ["O", 0.3451, 0.5376, 0.8576], ["O", 0.5773, 0.8632, 0.2326], ["O", 0.4571, 0.539, 0.5142], ["O", 0.962, 0.4729, 0.6244], ["Ti", 0.6565, 0.3549, 0.7838], ["O", 0.9151, 0.4921, 0.4286], ["O", 0.3613, 0.6882, 0.5551], ["O", 0.7249, 0.7499, 0.4176], ["Ti", 0.5473, 0.6669, 0.458], ["O", 0.714, 0.5278, 0.3468], ["Ti", 0.283, 0.226, 0.3549], ["O", 0.9464, 0.1889, 0.4147], ["Sc", 0.8499, 0.2944, 0.4617], ["O", 0.4954, 0.0382, 0.3037], ["O", 0.4672, 0.2907, 0.3362], ["Sc", 0.8284, 0.6194, 0.414], ["O", 0.7687, 0.0488, 0.6074], ["Ti", 0.2993, 0.8096, 0.5739], ["Sc", 0.5968, 0.0285, 0.6617], ["O", 0.3431, 0.1346, 0.601], ["O", 0.5786, 0.6633, 0.3097], ["O", 0.8169, 0.8352, 0.6923], ["Sc", 0.4938, 0.9841, 0.8018], ["O", 0.6414, 0.7644, 0.5749], ["O", 0.7393, 0.1095, 0.8236], ["O", 0.5186, 0.362, 0.5526], ["O", 0.5739, 0.461, 0.809], ["Ti", 0.2277, 0.358, 0.8268], ["O", 0.2165, 0.8526, 0.6336], ["O", 0.5645, 0.338, 0.7153], ["O", 0.6102, 0.9248, 0.3739], ["O", 0.0483, 0.4495, 0.7343], ["Sc", 0.9319, 0.7448, 0.6682], ["O", 0.2367, 0.4516, 0.6109], ["O", 0.7501, 0.3466, 0.2931], ["Sc", 0.9162, 0.5764, 0.5528], ["O", 0.53, 0.1909, 0.8108], ["O", 0.9571, 0.7575, 0.3555], ["Sc", 0.8602, 0.2641, 0.5853], ["O", 0.2559, 0.2178, 0.4301], ["Sc", 0.6361, 0.5747, 0.5694], ["O", 0.2307, 0.0031, 0.363], ["O", 0.7891, 0.3282, 0.7352], ["Sc", 0.2158, 0.4873, 0.5266], ["O", 0.3755, 0.5426, 0.2137], ["O", 0.78, 0.6316, 0.5048], ["O", 0.3047, 0.2639, 0.7817], ["O", 0.4372, 0.9749, 0.7169], ["O", 0.0244, 0.9741, 0.4318], ["Ti", 0.0986, 0.4545, 0.6611], ["O", 0.2945, 0.4799, 0.7588], ["Ti", 0.266, 0.7994, 0.7109], ["O", 0.0344, 0.7555, 0.4632], ["O", 0.4399, 0.6453, 0.4036], ["Ti", 0.0289, 0.9363, 0.3598], ["Ti", 0.1794, 0.1267, 0.7266], ["O", 0.2071, 0.0025, 0.7634], ["O", 0.5506, 0.8194, 0.6742], ["O", 0.1947, 0.7009, 0.3858], ["Sc", 0.3402, 0.3285, 0.6041], ["Sc", 0.9049, 0.2274, 0.7664], ["Sc", 0.3373, 0.8879, 0.3468], ["O", 0.987, 0.7952, 0.5816], ["O", 0.8211, 0.5726, 0.7183], ["O", 0.5534, 0.6453, 0.7501], ["Sc", 0.4321, 0.6515, 0.6251], ["O", 0.858, 0.9822, 0.513], ["Ti", 0.9574, 0.174, 0.341], ["Ti", 0.6667, 0.8308, 0.7275], ["O", 0.8654, 0.9511, 0.3358], ["Ti", 0.4151, 0.3396, 0.4848], ["O", 0.8077, 0.3747, 0.5296], ["Ti", 0.4598, 0.6911, 0.2605], ["O", 0.673, 0.1008, 0.5051], ["O", 0.4007, 0.9525, 0.4261], ["O", 0.9885, 0.2612, 0.6504], ["O", 0.7831, 0.5684, 0.616], ["O", 0.5741, 0.8457, 0.4792], ["O", 0.0581, 0.3787, 0.3252], ["Ti", 0.4051, 0.6428, 0.7957], ["Ti", 0.5797, 0.0026, 0.4384], ["Sc", 0.9328, 0.8444, 0.5058], ["O", 0.222, 0.2069, 0.8752], ["O", 0.8027, 0.1391, 0.3047], ["Sc", 0.3137, 0.1037, 0.8319], ["Ti", 0.6921, 0.9348, 0.544], ["Sc", 0.4475, 0.4296, 0.7278], ["O", 0.016, 0.127, 0.7404], ["O", 0.3551, 0.9587, 0.8531], ["O", 0.5969, 0.8535, 0.8038], ["Ti", 0.5359, 0.4778, 0.3526], ["O", 0.121, 0.0308, 0.5259], ["O", 0.1681, 0.4942, 0.4454], ["Sc", 0.0584, 0.1601, 0.4818], ["Sc", 0.244, 0.543, 0.3666], ["O", 0.1162, 0.6177, 0.5292], ["Sc", 0.5109, 0.1554, 0.5562], ["O", 0.0504, 0.3075, 0.8274], ["O", 0.4841, 0.9533, 0.5896], ["O", 0.498, 0.5122, 0.6389], ["O", 0.6624, 0.2203, 0.6212], ["O", 0.6832, 0.187, 0.4034], ["O", 0.3226, 0.4085, 0.3443], ["O", 0.0796, 0.0092, 0.6546], ["Ti", 0.9429, 0.5363, 0.757], ["Sc", 0.9125, 0.0513, 0.6659], ["O", 0.5376, 0.4692, 0.43], ["O", 0.4303, 0.1774, 0.4821], ["Ti", 0.6649, 0.1772, 0.3258], ["O", 0.8437, 0.482, 0.8186], ["O", 0.7514, 0.0386, 0.7191], ["H", 0.5738, 0.9427, 0.2486], ["H", 0.9922, 0.4037, 0.3094], ["H", 0.2865, 0.4585, 0.2193], ["H", 0.7409, 0.4264, 0.3067], ["H", 0.7626, 0.1388, 0.8614], ["H", 0.6381, 0.5585, 0.817], ["H", 0.6743, 0.9449, 0.8199], ["H", 0.159, 0.1808, 0.9064]]}, "definitions": "The barrier for holes is the channel's valence edge less the insulator's, and that for electrons is the insulator's conduction edge less the channel's. By our own rule, the glass's valence edge passes over one filled level for every 20 anions, which in oxides usually puts it 0.2 to 0.7 eV under the highest, and with nitrogen can put it further. Its conduction edge passes over up to as many empty levels that are spread over fewer than ten atoms.", "run_times": ["r²SCAN and HSE06 on the channel in our DFT code, 2 runs (3 to 12 atoms): 8 to 30 s each on 16 vCPUs (AMD EPYC, Intel Xeon).", "melt, quench and vibrations of the glass with PET-MAD, 6 runs (110 atoms): 2,311 to 3,301 s each on 4 vCPUs (AMD EPYC).", "r²SCAN relaxation of the glass in our DFT code, 6 runs (110 atoms): 186 to 826 s each on 16 vCPUs (AMD EPYC, Intel Xeon).", "levels of the glass in our DFT code, once with HSE06 and twice with dielectric-dependent PBE0, 6 runs (110 atoms): 238 to 871 s each on 16 vCPUs (AMD EPYC, Intel Xeon).", "melt and quench of the film with PET-MAD, 16 runs (133 atoms): 945 to 2,440 s each on 4 vCPUs (AMD EPYC, Intel Xeon).", "relaxation of the sheet on the film with PET-MAD and D3, 16 runs (169 atoms): 344 to 1,598 s each on 4 vCPUs (AMD EPYC, Intel Xeon).", "r²SCAN+rVV10 relaxation of the stack in our DFT code, 16 runs (169 atoms): 71 to 302 s each on 16 vCPUs (AMD EPYC, Intel Xeon)."]}